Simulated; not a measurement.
{"material": "Ama2 Sr₂GeSe₄(100) on Pnma GeSe(001)", "family": "junctions of semiconductors and insulators", "design": {"substrate": "GeSe", "film": "Sr2GeSe4", "fit": 1}, "method": "One abrupt interface between two stoichiometric slabs in vacuum, at 0 K, with the film strained to the substrate. Indices are on the axes of each space group's standard setting. Each crystal was relaxed beforehand in r²SCAN+rVV10 in VASP. The learned potential PET-MAD ranked its faces and endings, and with D3 chose the arrangement, and but for magnetic metals and some other magnets set the film's thinning and inner displacements and each slab's far face, which DFT holds as they are. r²SCAN+rVV10 in our DFT code (PAW, 480 eV, dipole correction) relaxed up to 6 Å on each side of the interface, and the same atoms of each slab alone, for up to three pairs of endings. The values are those of the pair with the highest work of separation less the cost of its two cuts, which is the potential's less what the bare slabs gain in DFT. Band edges are those of the unstrained bulk crystals in HSE06, plus any spin–orbit shift from r²SCAN in VASP, lined up by the atoms' potentials in each slab's middle, and followed to the interface along any field there.", "check_against_measurements": {"summary": "The valence offsets were compared with published measurements on 103 pairs, whatever face was measured, and the conduction offsets on 40, many of them derived from measured gaps. They were 0.91 and 0.93 eV off (root mean square). Half of the valence offsets were within 0.38 eV, but 19 missed by over 1 eV, and the worst by 3.9 eV. Sorted afterwards, those with a face that is said to be made neutral by a partly filled plane, or with a warning of a field, did no better than predicting no change, and those with a gap of over 6 eV were about 1.2 eV off. The work and the dipole are unchecked. About a fifth of the library was added after this comparison: most of its magnets, ordered alloys and semimetals, every crystal of over 24 atoms, and those with Pr, Nd or a noble gas.", "properties": {"valence offset": {"bar": "missed, with a mean error in a change of 0.92 eV, against a bar of 0.35 and 1.76 for predicting no change", "least_change_taken_as_resolved": "0.95 eV"}, "conduction offset": {"bar": "missed, with a mean error in a change of 0.70 eV, against a bar of 0.35 and 1.42 for predicting no change", "least_change_taken_as_resolved": "0.95 eV"}}}, "warnings": ["Nothing tests how far the two crystals would react in time, or whether this interface could be grown. Other faces, endings or oxygen contents can give very different values."], "caution": "Some of these results are doubtful; see the notes after them.", "substrate": {"formula": "GeSe", "space_group": "Pnma", "lattice_lengths_A": [10.904, 3.785, 4.571], "face": "(001)", "cells_in_the_ending": 1, "outer_planes_before_relaxing": "Ge, Se₂ at 1.8 Å, Ge at 2.3 Å", "on_the_relaxed_bare_face": "each element's outermost atom lies at a depth of 0.0 Å for Ge and 1.2 Å for Se", "hse06_gap_eV": 1.33, "r2scan_rvv10_gap_without_spin_orbit_coupling_eV": 1.04, "spin_orbit_coupling_included": true, "bare_ionisation_energy_eV": 4.86, "bare_electron_affinity_eV": 3.53}, "film": {"formula": "Sr2GeSe4", "space_group": "Ama2", "lattice_lengths_A": [10.294, 10.559, 7.439], "face": "(100)", "cells_in_the_ending": 2, "outer_planes_before_relaxing": "Sr, Se₂ at 0.6 Å, Sr₂Ge₂Se₄ at 2.6 Å", "on_the_relaxed_bare_face": "each element's outermost atom lies at a depth of 0.0 Å for Sr, 0.2 Å for Se and 2.0 Å for Ge", "note": "The lattice lengths are the unstrained crystal's, and the bare levels the strained film's.", "hse06_gap_eV": 2.63, "r2scan_rvv10_gap_without_spin_orbit_coupling_eV": 2.13, "spin_orbit_coupling_included": true, "bare_ionisation_energy_eV": 5.26, "bare_electron_affinity_eV": 2.63}, "fit": "2 cells of Sr₂GeSe₄(100) on 2 of GeSe(001), with [001] along [010], in 82.6 Å² and 136 atoms; the film is strained by +3.3% and +1.8% in the plane and −1.8% along its normal", "values": {"valence_offset_eV": -1.54, "conduction_offset_eV": -0.24, "work_of_separation_J_per_m2": 0.47, "shortest_distance_across_A": 2.84, "interface_dipole_eV": -1.14, "alignment": "staggered (type II), with the lower conduction edge in Sr₂GeSe₄ and the higher valence edge in GeSe"}, "standard_errors": {}, "definitions": {"valence_offset_eV": "The film's valence edge less the substrate's.", "conduction_offset_eV": "The film's conduction edge less the substrate's.", "work_of_separation_J_per_m2": "The energy to part the interface into two relaxed slabs, with the film still strained.", "shortest_distance_across_A": "The shortest distance between an atom of the substrate and one of the film.", "interface_dipole_eV": "How far joining raises the film's levels against the substrate's, from where a common vacuum level puts them."}, "search": ["the learned potential PET-MAD, with D3's dispersion, relaxed 32 placings, and has a work of separation of 0.48 J/m² for this one", "GeSe ends, before relaxing and in one cell of its face, in Ge, Se₂ at 1.8 Å, Ge at 2.3 Å", "Sr₂GeSe₄(100) is made neutral by a partly filled outer plane, and ends, before relaxing and in 2 cells of its face, in Sr, Se₂ at 0.6 Å, Sr₂Ge₂Se₄ at 2.6 Å"], "other_endings": [], "bonding": "shortest distance across 2.84 Å (Se–Ge, the film's atom first); contacts within 1.17 times their covalent radii and 0.7 Å of both atoms' shortest: Sr–Se 1.2 per nm² at 3.16 Å, Sr–Ge 1.2 per nm² at 3.68 Å", "structure": {"cell_A": [[7.571, 0.0, 0.0], [0.0, 10.904, 0.0], [0.0, 0.0, 57.6]], "symbols": "Ge Se Se Ge Ge Se Se Ge Ge Se Se Ge Ge Se Se Ge Ge Se Se Ge Ge Se Se Ge Ge Se Se Ge Ge Se Se Ge Ge Se Se Ge Ge Se Se Ge Ge Se Se Ge Ge Se Se Ge Ge Se Se Ge Ge Se Se Ge Ge Se Se Ge Ge Se Se Ge Ge Se Se Ge Ge Se Se Ge Ge Se Se Ge Ge Se Se Ge Sr Se Se Sr Ge Se Se Sr Ge Se Se Se Se Sr Sr Se Se Sr Ge Se Se Sr Ge Se Se Se Se Sr Sr Se Se Sr Ge Se Se Sr Ge Se Se Se Se Sr Sr Se Se Sr Ge Se Se Sr Ge Se Se Se Se Sr", "substrate_atoms": 80, "positions_from_the_learned_potential_A": [[2.84, 0.51, 7.13], [0.95, 1.53, 8.49], [2.84, 9.2, 8.41], [0.94, 4.1, 8.95], [0.94, 9.58, 10.09], [2.84, 3.81, 10.62], [0.95, 7.09, 10.7], [2.84, 1.29, 11.27], [2.84, 6.82, 12.4], [0.95, 1.61, 12.96], [2.84, 9.29, 13.06], [0.95, 4.11, 13.54], [0.95, 9.56, 14.77], [2.84, 3.84, 15.24], [0.95, 7.06, 15.35], [2.84, 1.34, 15.83], [2.84, 6.8, 17.05], [0.95, 1.61, 17.53], [2.84, 9.29, 17.63], [0.95, 4.11, 18.11], [0.95, 9.56, 19.34], [2.84, 3.84, 19.82], [0.95, 7.06, 19.92], [2.84, 1.34, 20.4], [2.84, 6.8, 21.62], [0.95, 1.61, 22.1], [2.84, 9.29, 22.2], [0.95, 4.11, 22.68], [0.95, 9.56, 23.91], [2.84, 3.84, 24.39], [0.92, 7.07, 24.5], [2.85, 1.35, 25.02], [2.8, 6.76, 26.22], [0.98, 1.62, 26.73], [2.8, 9.29, 26.83], [1.04, 4.14, 27.3], [0.88, 9.47, 28.49], [2.85, 3.79, 29.07], [0.86, 6.98, 28.94], [2.72, 6.51, 30.51], [6.62, 0.51, 7.13], [4.73, 1.53, 8.49], [6.62, 9.2, 8.41], [4.73, 4.1, 8.95], [4.73, 9.58, 10.09], [6.62, 3.81, 10.62], [4.73, 7.09, 10.7], [6.62, 1.29, 11.27], [6.63, 6.82, 12.4], [4.73, 1.61, 12.96], [6.62, 9.29, 13.06], [4.73, 4.11, 13.54], [4.73, 9.56, 14.77], [6.62, 3.84, 15.24], [4.73, 7.06, 15.35], [6.62, 1.34, 15.83], [6.62, 6.8, 17.05], [4.73, 1.61, 17.53], [6.62, 9.29, 17.63], [4.73, 4.11, 18.11], [4.73, 9.56, 19.34], [6.62, 3.84, 19.82], [4.73, 7.06, 19.92], [6.62, 1.34, 20.4], [6.62, 6.8, 21.62], [4.73, 1.61, 22.1], [6.62, 9.29, 22.2], [4.73, 4.11, 22.68], [4.73, 9.56, 23.91], [6.62, 3.84, 24.39], [4.7, 7.07, 24.49], [6.64, 1.35, 25.05], [6.58, 6.75, 26.17], [4.73, 1.61, 26.74], [6.56, 9.28, 26.82], [4.72, 4.1, 27.35], [4.68, 9.47, 28.51], [6.72, 3.69, 28.88], [4.63, 7.01, 28.97], [6.5, 5.77, 30.41], [6.94, 6.27, 50.47], [1.54, 4.07, 50.19], [5.97, 9.2, 50.33], [3.65, 8.69, 48.27], [3.21, 3.97, 48.51], [0.97, 7.31, 48.32], [4.82, 5.75, 48.44], [7.32, 2.6, 48.04], [7.36, 9.38, 48.43], [4.44, 1.99, 48.81], [1.47, 0.11, 48.6], [2.08, 3.94, 46.44], [6.0, 9.59, 46.49], [6.87, 6.44, 45.94], [3.28, 1.06, 46.03], [2.09, 8.9, 45.34], [5.87, 3.44, 45.34], [3.57, 4.42, 43.42], [3.44, 8.92, 43.42], [0.79, 5.58, 43.42], [5.14, 7.24, 43.42], [7.35, 9.88, 43.42], [7.23, 3.47, 43.42], [4.57, 0.12, 43.42], [1.35, 1.79, 43.42], [2.09, 8.9, 41.49], [5.87, 3.45, 41.49], [6.92, 6.48, 40.89], [3.14, 1.03, 40.89], [2.09, 4.07, 40.28], [5.87, 9.52, 40.28], [3.58, 8.52, 38.36], [3.46, 4.02, 38.36], [0.81, 7.37, 38.36], [5.15, 5.7, 38.36], [7.37, 3.07, 38.36], [7.25, 9.48, 38.36], [4.59, 1.92, 38.36], [1.36, 0.24, 38.36], [2.09, 4.08, 36.44], [5.87, 9.53, 36.44], [7.02, 6.41, 35.81], [3.2, 1.07, 35.77], [2.26, 8.84, 35.31], [5.91, 3.46, 35.42], [3.51, 4.9, 33.79], [3.63, 9.02, 33.39], [0.61, 5.45, 33.07], [5.31, 7.37, 33.23], [7.4, 9.8, 33.59], [7.03, 3.4, 33.35], [4.69, 0.22, 33.21], [1.15, 1.71, 33.2], [2.17, 9.05, 31.52], [5.22, 3.4, 31.81], [3.15, 1.17, 30.75]], "relaxed_positions_A": [[2.84, 0.51, 7.13], [0.95, 1.53, 8.49], [2.84, 9.2, 8.41], [0.94, 4.1, 8.95], [0.94, 9.58, 10.09], [2.84, 3.81, 10.62], [0.95, 7.09, 10.7], [2.84, 1.29, 11.27], [2.84, 6.82, 12.4], [0.95, 1.61, 12.96], [2.84, 9.29, 13.06], [0.95, 4.11, 13.54], [0.95, 9.56, 14.77], [2.84, 3.84, 15.24], [0.95, 7.06, 15.35], [2.84, 1.34, 15.83], [2.84, 6.8, 17.05], [0.95, 1.61, 17.53], [2.84, 9.29, 17.63], [0.95, 4.11, 18.11], [0.95, 9.56, 19.34], [2.84, 3.84, 19.82], [0.95, 7.06, 19.92], [2.84, 1.34, 20.4], [2.84, 6.8, 21.62], [0.95, 1.61, 22.1], [2.84, 9.29, 22.2], [0.95, 4.11, 22.68], [0.95, 9.56, 23.91], [2.84, 3.84, 24.39], [0.93, 7.08, 24.52], [2.85, 1.35, 25.03], [2.82, 6.75, 26.22], [0.98, 1.65, 26.74], [2.79, 9.31, 26.83], [1.05, 4.16, 27.28], [0.88, 9.46, 28.51], [2.83, 3.81, 29.11], [0.89, 6.95, 28.91], [2.76, 6.43, 30.49], [6.62, 0.51, 7.13], [4.73, 1.53, 8.49], [6.62, 9.2, 8.41], [4.73, 4.1, 8.95], [4.73, 9.58, 10.09], [6.62, 3.81, 10.62], [4.73, 7.09, 10.7], [6.62, 1.29, 11.27], [6.63, 6.82, 12.4], [4.73, 1.61, 12.96], [6.62, 9.29, 13.06], [4.73, 4.11, 13.54], [4.73, 9.56, 14.77], [6.62, 3.84, 15.24], [4.73, 7.06, 15.35], [6.62, 1.34, 15.83], [6.62, 6.8, 17.05], [4.73, 1.61, 17.53], [6.62, 9.29, 17.63], [4.73, 4.11, 18.11], [4.73, 9.56, 19.34], [6.62, 3.84, 19.82], [4.73, 7.06, 19.92], [6.62, 1.34, 20.4], [6.62, 6.8, 21.62], [4.73, 1.61, 22.1], [6.62, 9.29, 22.2], [4.73, 4.11, 22.68], [4.73, 9.56, 23.91], [6.62, 3.84, 24.39], [4.71, 7.07, 24.49], [6.63, 1.36, 25.07], [6.59, 6.75, 26.17], [4.72, 1.64, 26.77], [6.56, 9.29, 26.83], [4.72, 4.12, 27.37], [4.68, 9.47, 28.53], [6.74, 3.71, 28.88], [4.64, 7.0, 28.92], [6.52, 5.81, 30.37], [6.92, 6.28, 50.45], [1.52, 4.07, 50.17], [5.94, 9.21, 50.31], [3.63, 8.7, 48.25], [3.19, 3.97, 48.49], [0.95, 7.32, 48.3], [4.8, 5.76, 48.42], [7.3, 2.61, 48.02], [7.34, 9.39, 48.41], [4.42, 2.0, 48.79], [1.45, 0.11, 48.58], [2.06, 3.95, 46.42], [5.98, 9.6, 46.47], [6.84, 6.45, 45.92], [3.26, 1.06, 46.01], [2.06, 8.9, 45.32], [5.85, 3.45, 45.32], [3.55, 4.43, 43.4], [3.42, 8.93, 43.4], [0.77, 5.58, 43.4], [5.12, 7.25, 43.4], [7.33, 9.88, 43.4], [7.21, 3.48, 43.4], [4.55, 0.13, 43.4], [1.33, 1.8, 43.4], [2.07, 8.9, 41.47], [5.85, 3.45, 41.47], [6.9, 6.49, 40.87], [3.12, 1.04, 40.87], [2.07, 4.08, 40.26], [5.85, 9.53, 40.26], [3.56, 8.53, 38.34], [3.44, 4.03, 38.34], [0.79, 7.38, 38.34], [5.12, 5.7, 38.34], [7.34, 3.07, 38.34], [7.23, 9.48, 38.34], [4.57, 1.93, 38.34], [1.34, 0.25, 38.34], [2.07, 4.08, 36.42], [5.85, 9.54, 36.42], [7.01, 6.43, 35.77], [3.17, 1.08, 35.74], [2.23, 8.86, 35.3], [5.89, 3.46, 35.4], [3.5, 4.86, 33.74], [3.62, 9.02, 33.38], [0.61, 5.45, 33.04], [5.29, 7.36, 33.23], [7.4, 9.79, 33.52], [7.02, 3.4, 33.32], [4.69, 0.23, 33.21], [1.15, 1.72, 33.19], [2.18, 9.02, 31.5], [5.22, 3.37, 31.76], [3.16, 1.12, 30.71]], "largest_force_eV_per_A": 0.031}, "notes_on_the_results": {"warnings": ["Sr₂GeSe₄'s bare levels, and so the dipole, are those of its partly filled plane, and may be far from a real surface's. So may the line-up, where the crystals hardly bond.", "The calculated cell of GeSe differs in shape from its measured one by over 5%, so the fit and the strains may not be the real crystal's."]}, "run_times": ["structure search with the learned potential PET-MAD and D3 (136 atoms): 313 s on 16 vCPUs (AMD EPYC).", "r²SCAN+rVV10 potentials and edges of a bulk crystal in our DFT code, 2 runs (8 to 14 atoms): 7 to 10 s each on 16 vCPUs (AMD EPYC).", "HSE06 band edges of a bulk crystal in our DFT code, 2 runs (8 to 14 atoms): 10 to 34 s each on 16 vCPUs (AMD EPYC).", "r²SCAN+rVV10 relaxation of a slab in our DFT code, 3 runs (56 to 136 atoms): 51 to 374 s each on 16 vCPUs (AMD EPYC).", "r²SCAN+rVV10 single point of a slab in our DFT code, 3 runs (56 to 136 atoms): 50 to 292 s each on 16 vCPUs (AMD EPYC, Intel Xeon)."]}